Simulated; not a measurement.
{"material": "amorphous SiO₂/largely crystalline HfO₂ with an oxide layer of 75% Yb and 25% Mg", "family": "dipole layers between amorphous silica and largely crystalline hafnia", "design": {"dopant": "Mg", "codopant": "Yb", "share": 75}, "added_cations_1e14_per_cm2": {"Mg": 1.81, "Yb": 5.44}, "method": "Learned potentials made this structure. NEP89 quenched the two films, and PET-MAD relaxed them, and then, with every mass set to 25 u, melted the middle of the stack at 5000 K, held it at 3200 K for 4.5 ps, cooled it to 1400 K in 9 ps and then to 100 K, and relaxed it. r²SCAN in VASP at 420 eV (PAW, Γ point, dipole correction) then relaxed it for up to 12 steps, towards 0.12 eV/Å. Atoms tagged 0 stayed where the potentials put them, and those tagged 2 moved as one body. A threshold shift is the vacuum step of a blank, which is the same stack with a layer of HfO₂, less this stack's. The learned potential is poor for open 4f shells, so it melted Lu in place of Yb, and only the DFT relaxation tells the two apart. There Yb is trivalent, with its 4f electrons held in the core, so their levels are left out of the gap. Our DFT code has no PAW file of Eu, Gd or Yb with 4f in the core, so VASP calculated these cells. The undoped ones are our DFT code's.", "check_against_measurements": "This method missed its check: for six elements, differences between mean shifts were 0.32 V off, where 0.25 was allowed and predicting no change gives 0.44. That supports a large change's direction, and not its size. The other quantities are unchecked. No measured shift was compared for Yb.", "limits": "There is no silicon channel, gate metal or fixed charge, and the layer was put at the interface by hand. The potentials have no explicit long-range electrostatics. PET-MAD's energies favour large dipoles more than r²SCAN's do, so it probably exaggerates differences between layers. The slab's free faces can set its gap. The melt's height is fixed by an assumed volume for each oxide, which the added thickness mostly repeats.", "note": "This is one small glass. Its step scatters from glass to glass by 0.6 to 1.2 V, depending on the layer, so only the mean of many is a prediction. A state's shares are of its weight inside VASP's PAW spheres, and another division would give other shares.", "zero_of_the_shifts": "The blank only adds HfO₂ to HfO₂, which should shift nothing, yet its vacuum step lies 0.26 ± 0.05 V from that of the stack with no layer, for an unknown cause. So the zero of these shifts is unsure by about that much, and those from the blank were mostly more negative than the measured ones.", "threshold_shift_of_all_cells_V": {"mean": -0.277, "standard_error": 0.067, "cells": 126, "mean_from_the_stack_with_no_layer": -0.003}, "r2SCAN": {"vacuum_step_hafnia_less_silica_eV": -0.447, "slab_gap_eV": 3.692, "highest_filled_state_shares": {"Si": 0.0, "O": 0.95, "Hf": 0.05, "Mg": 0.0, "Yb": 0.0}, "lowest_empty_state_shares": {"Si": 0.06, "O": 0.28, "Hf": 0.37, "Mg": 0.02, "Yb": 0.27}, "threshold_shift_V": -1.385, "largest_force_left_eV_per_angstrom": 0.242, "dopants": {"Mg": {"effective_coordination_number": 4.41, "oxygen_bond_angstrom": 2.039, "share_of_its_oxygens_on_Si": 0.78, "share_of_its_oxygens_on_Hf": 0.56}, "Yb": {"effective_coordination_number": 4.81, "oxygen_bond_angstrom": 2.198, "share_of_its_oxygens_on_Si": 0.62, "share_of_its_oxygens_on_Hf": 0.5}}, "Si_O_Si_bridges": 35, "oxygens_on_one_Si": 26, "O_O_bonds": 0}, "structure_from_the_learned_potentials": {"cell_angstrom": [10.5, 10.5, 29.0], "elements": "Si O O O O Si O Si O O O O O O O O Si O O O O Si Si O Si Si Si Si O O O O O O O O O Si O O O Si Si O O O Si O Si Si Si Si O O Si O O O O O O O Si Si O O Si Si O Si O O Hf O O O Hf O O Hf O Hf Hf Hf O O O Hf Hf Hf O O O O O O O O O O O Hf O Hf Hf O O O Hf Hf O Hf O Hf O O O O O Hf Hf O O O O O Hf O O O O Hf Hf O Hf O O O O O O O Hf Hf Mg O O O O Yb O O Mg O O Yb Yb O O Yb Yb Yb O", "tags": "1111100110011010000000000111011101111111110010011001101101101011000000012121111111212112121212121221222211211111112122222122211122122111222212221111111111111111111", "positions_angstrom": [[2.014, 7.679, 13.623], [1.753, 7.861, 11.935], [9.946, 8.97, 12.661], [4.273, 8.486, 12.034], [2.436, 9.16, 14.11], [8.188, 0.898, 6.933], [1.486, 5.811, 5.284], [4.637, 1.524, 11.542], [3.417, 6.882, 13.916], [5.612, 6.841, 7.281], [10.018, 4.666, 8.544], [7.774, 7.552, 12.389], [6.256, 3.548, 13.298], [2.063, 1.444, 7.904], [8.781, 9.055, 10.408], [3.98, 1.221, 5.956], [5.26, 0.381, 6.526], [0.76, 6.857, 7.6], [5.217, 0.581, 8.127], [10.128, 4.132, 6.037], [8.543, 2.496, 7.26], [6.962, 6.324, 8.079], [1.515, 7.2, 6.194], [6.756, 0.891, 6.121], [4.861, 9.972, 9.235], [4.717, 7.152, 12.841], [9.81, 2.354, 10.982], [5.5, 3.562, 14.709], [9.312, 0.175, 5.959], [4.125, 0.327, 10.417], [8.11, 8.239, 14.976], [1.413, 1.48, 15.559], [3.102, 7.544, 6.407], [1.649, 10.286, 10.046], [3.351, 9.179, 20.05], [1.301, 0.415, 12.698], [6.243, 9.405, 9.849], [10.315, 1.654, 15.336], [6.212, 1.452, 11.609], [10.366, 1.668, 9.567], [6.537, 5.471, 9.399], [3.776, 1.966, 18.617], [1.259, 4.335, 5.998], [4.125, 8.691, 8.542], [1.61, 5.957, 9.804], [7.865, 5.227, 7.214], [2.407, 1.551, 6.274], [9.359, 0.984, 11.955], [10.291, 0.011, 12.868], [0.943, 5.465, 8.421], [9.067, 4.085, 7.293], [7.706, 9.157, 9.206], [8.157, 5.66, 14.089], [0.387, 9.993, 7.823], [9.082, 8.07, 11.628], [6.658, 3.121, 15.808], [1.448, 0.438, 5.578], [0.473, 3.127, 11.762], [4.124, 3.038, 11.259], [7.754, 7.709, 8.512], [1.554, 5.405, 12.272], [8.077, 10.421, 8.278], [1.093, 6.486, 11.224], [7.478, 7.159, 13.964], [0.643, 8.482, 5.641], [5.111, 9.277, 6.202], [0.287, 9.986, 6.2], [4.492, 8.036, 7.085], [2.027, 2.975, 5.54], [0.948, 0.635, 8.825], [1.867, 4.512, 7.501], [5.839, 7.406, 14.056], [8.399, 9.658, 22.177], [3.468, 3.267, 17.578], [4.518, 9.651, 23.663], [8.353, 4.416, 17.961], [7.275, 0.728, 19.453], [2.802, 0.805, 18.182], [4.394, 2.36, 15.066], [8.495, 9.865, 16.034], [4.438, 10.284, 15.776], [2.307, 7.954, 18.898], [0.565, 0.896, 23.274], [5.801, 1.106, 16.286], [7.284, 0.909, 21.894], [7.139, 0.616, 14.848], [5.801, 6.319, 19.632], [5.816, 0.904, 23.288], [7.259, 6.168, 18.431], [3.156, 6.142, 22.183], [10.1, 5.121, 15.881], [1.71, 9.644, 23.702], [7.973, 7.958, 18.34], [4.519, 6.145, 23.665], [2.309, 5.491, 17.035], [1.711, 6.141, 23.702], [7.235, 0.137, 17.446], [6.964, 6.157, 23.716], [1.714, 2.642, 23.701], [0.791, 9.307, 19.269], [4.569, 4.401, 21.7], [0.567, 7.894, 23.279], [4.565, 0.899, 21.702], [0.566, 4.394, 23.278], [2.714, 9.828, 11.694], [5.371, 1.648, 18.346], [4.522, 2.653, 23.657], [6.96, 5.988, 16.464], [2.957, 4.074, 15.772], [9.625, 8.142, 19.51], [2.074, 8.501, 16.883], [8.186, 4.584, 15.923], [5.079, 5.863, 12.002], [9.452, 4.151, 19.615], [9.812, 0.908, 21.69], [8.316, 2.544, 20.001], [9.816, 7.903, 21.695], [4.569, 7.894, 21.705], [9.769, 9.658, 23.648], [5.815, 4.404, 23.29], [8.402, 6.157, 22.183], [0.727, 3.769, 18.979], [7.287, 7.906, 21.897], [6.965, 2.655, 23.71], [6.961, 9.655, 23.707], [6.055, 9.894, 19.994], [2.493, 4.542, 18.976], [8.659, 9.905, 19.997], [2.038, 0.894, 21.886], [9.77, 6.152, 23.656], [8.724, 6.074, 20.01], [8.4, 2.658, 22.179], [3.155, 9.645, 22.184], [0.495, 6.823, 18.676], [5.153, 8.22, 19.775], [2.928, 6.24, 19.93], [9.813, 4.406, 21.694], [2.042, 7.892, 21.893], [7.286, 4.411, 21.899], [2.038, 4.393, 21.888], [9.494, 2.874, 14.601], [9.772, 2.654, 23.65], [5.818, 7.901, 23.292], [3.154, 2.646, 22.18], [2.344, 3.602, 12.143], [3.76, 0.85, 12.733], [9.809, 0.299, 14.424], [1.903, 3.79, 14.165], [4.328, 7.91, 17.95], [0.437, 6.981, 16.511], [9.679, 1.138, 16.74], [9.987, 8.928, 16.909], [2.985, 0.667, 14.548], [3.316, 2.838, 19.929], [9.995, 6.777, 11.223], [4.006, 8.254, 15.916], [1.025, 10.477, 17.498], [4.641, 4.856, 15.113], [8.385, 3.133, 11.206], [6.133, 4.346, 11.087], [7.632, 1.875, 13.056], [0.054, 4.775, 13.739], [0.799, 6.93, 14.335]]}, "structure_after_r2SCAN": {"cell_angstrom": [10.5, 10.5, 29.0], "elements": "Si O O O O Si O Si O O O O O O O O Si O O O O Si Si O Si Si Si Si O O O O O O O O O Si O O O Si Si O O O Si O Si Si Si Si O O Si O O O O O O O Si Si O O Si Si O Si O O Hf O O O Hf O O Hf O Hf Hf Hf O O O Hf Hf Hf O O O O O O O O O O O Hf O Hf Hf O O O Hf Hf O Hf O Hf O O O O O Hf Hf O O O O O Hf O O O O Hf Hf O Hf O O O O O O O Hf Hf Mg O O O O Yb O O Mg O O Yb Yb O O Yb Yb Yb O", "tags": "1111100110011010000000000111011101111111110010011001101101101011000000012121111111212112121212121221222211211111112122222122211122122111222212221111111111111111111", "positions_angstrom": [[2.038, 7.714, 13.587], [1.805, 7.88, 11.883], [10.024, 9.072, 12.597], [4.329, 8.467, 11.955], [2.428, 9.242, 13.93], [8.188, 0.898, 6.933], [1.486, 5.811, 5.284], [4.66, 1.497, 11.538], [3.458, 6.926, 13.866], [5.612, 6.841, 7.281], [10.018, 4.666, 8.544], [7.851, 7.6, 12.365], [6.287, 3.488, 13.326], [2.063, 1.444, 7.904], [8.826, 9.064, 10.368], [3.98, 1.221, 5.956], [5.26, 0.381, 6.526], [0.76, 6.857, 7.6], [5.217, 0.581, 8.127], [10.128, 4.132, 6.037], [8.543, 2.496, 7.26], [6.962, 6.324, 8.079], [1.515, 7.2, 6.194], [6.756, 0.891, 6.121], [4.861, 9.972, 9.235], [4.749, 7.134, 12.771], [9.786, 2.428, 10.894], [5.5, 3.437, 14.732], [9.312, 0.175, 5.959], [4.123, 0.336, 10.398], [8.143, 8.158, 14.949], [1.562, 1.616, 15.538], [3.102, 7.544, 6.407], [1.651, 10.275, 10.025], [3.401, 8.911, 19.97], [1.373, 0.584, 12.533], [6.252, 9.416, 9.844], [10.43, 1.72, 15.299], [6.24, 1.473, 11.559], [10.37, 1.707, 9.504], [6.544, 5.46, 9.391], [3.932, 1.741, 18.554], [1.259, 4.335, 5.998], [4.125, 8.691, 8.542], [1.653, 5.958, 9.771], [7.865, 5.227, 7.214], [2.407, 1.551, 6.274], [9.386, 1.049, 11.857], [10.388, 0.124, 12.753], [0.943, 5.465, 8.421], [9.067, 4.085, 7.293], [7.714, 9.157, 9.206], [8.201, 5.598, 13.96], [0.387, 9.993, 7.823], [9.161, 8.117, 11.609], [6.687, 2.994, 15.804], [1.448, 0.438, 5.578], [0.419, 3.246, 11.674], [4.111, 3.001, 11.271], [7.754, 7.709, 8.512], [1.648, 5.43, 12.231], [8.077, 10.421, 8.278], [1.165, 6.505, 11.193], [7.528, 7.098, 13.902], [0.643, 8.482, 5.641], [5.111, 9.277, 6.202], [0.287, 9.986, 6.2], [4.492, 8.036, 7.085], [2.027, 2.975, 5.54], [0.948, 0.635, 8.825], [1.867, 4.512, 7.501], [5.886, 7.331, 13.99], [8.489, 9.368, 22.087], [3.629, 3.06, 17.561], [4.608, 9.361, 23.573], [8.484, 4.257, 17.817], [7.408, 0.447, 19.362], [3.032, 0.562, 17.991], [4.468, 2.156, 15.054], [8.657, 9.849, 15.823], [4.658, 10.068, 15.709], [2.481, 7.705, 18.722], [0.654, 0.606, 23.184], [5.943, 0.949, 16.246], [7.374, 0.619, 21.804], [7.272, 0.564, 14.759], [6.212, 6.287, 19.463], [5.905, 0.614, 23.197], [7.598, 6.072, 18.202], [3.246, 5.852, 22.093], [10.097, 5.16, 15.776], [1.799, 9.354, 23.611], [8.821, 7.582, 17.834], [4.608, 5.856, 23.575], [2.335, 5.145, 17.024], [1.8, 5.851, 23.612], [7.435, -0.051, 17.338], [7.053, 5.868, 23.625], [1.803, 2.353, 23.611], [0.881, 9.091, 19.018], [4.658, 4.112, 21.61], [0.656, 7.605, 23.188], [4.654, 0.609, 21.612], [0.655, 4.104, 23.187], [2.747, 9.822, 11.69], [5.548, 1.444, 18.301], [4.611, 2.364, 23.566], [7.023, 5.837, 16.334], [2.895, 3.752, 15.748], [9.897, 7.868, 19.525], [2.252, 8.239, 16.746], [8.266, 4.438, 15.766], [5.111, 5.826, 11.954], [9.514, 3.893, 19.524], [9.901, 0.618, 21.6], [8.42, 2.257, 19.897], [9.905, 7.613, 21.604], [4.658, 7.604, 21.615], [9.858, 9.368, 23.558], [5.905, 4.114, 23.199], [8.491, 5.868, 22.093], [0.793, 3.528, 18.948], [7.376, 7.616, 21.807], [7.054, 2.365, 23.619], [7.051, 9.365, 23.616], [6.132, 9.623, 19.792], [2.576, 4.302, 18.91], [8.7, 9.504, 19.902], [2.127, 0.604, 21.796], [9.86, 5.862, 23.566], [8.895, 5.846, 19.913], [8.489, 2.368, 22.088], [3.244, 9.355, 22.094], [0.752, 6.596, 18.642], [5.221, 7.964, 19.73], [3.156, 5.99, 19.822], [9.903, 4.116, 21.604], [2.132, 7.603, 21.803], [7.376, 4.121, 21.809], [2.128, 4.104, 21.798], [9.528, 2.916, 14.58], [9.862, 2.364, 23.56], [5.907, 7.611, 23.202], [3.244, 2.356, 22.089], [2.327, 3.582, 12.113], [3.864, 0.767, 12.739], [9.933, 0.445, 14.299], [1.875, 3.776, 14.087], [4.471, 7.652, 17.878], [0.351, 7.022, 16.475], [9.818, 1.16, 16.69], [10.386, 9.109, 16.249], [3.193, 0.549, 14.571], [3.384, 2.539, 19.872], [10.065, 6.81, 11.218], [4.2, 8.022, 15.862], [1.153, 10.39, 17.399], [4.546, 4.664, 15.106], [8.339, 3.166, 11.109], [6.149, 4.283, 11.065], [7.672, 1.848, 13.014], [0.1, 4.844, 13.66], [0.83, 6.946, 14.287]]}, "run_times": ["melt and quench of 2 cells with the learned potential PET-MAD, 64 runs (163 atoms): 2,110 to 5,695 s each on 4 vCPUs (AMD EPYC, Intel Xeon).", "r²SCAN relaxation in VASP, 128 runs (163 atoms): 940 to 15,876 s each on 16 vCPUs (AMD EPYC, Intel Xeon).", "HSE06 single point in VASP, 4 runs (163 atoms): 1,570 to 2,206 s each on 16 vCPUs (AMD EPYC)."]}